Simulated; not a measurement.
{"formula": "LiNpBr6", "space_group": "R-3", "property": "effective masses", "method": {"name": "r²SCAN+rVV10 without spin–orbit coupling or phonons, as the bare bands' conductivity masses, averaged over each edge's carriers at 300 K", "program": "The DFT code and BoltzTraP2 26.3.1"}, "notes": ["A carrier's mass is the harmonic mean over directions.", "The distance to the next band is the least at one k-point, among the states within 0.1 eV of the edge.", "The masses are averaged over magnetic domains.", "The moments are held in their order, which a real crystal may have lost at 300 K. Another order, even of nearly the same energy, can halve or double a heavy mass.", "Values are capped at 50 mₑ. A heavier mass is only rough, and the interpolation's noise can make it far too light.", "In reality an actinide's 5f bands are much changed by spin–orbit coupling and by correlation, which are left out, so the figures for any edge that is made of them are only a rough guide.", "The remaining notes are on the crystal's structure and ground state.", "A partly filled 5f shell has several states in r²SCAN, and a calculation can end in one that is up to 0.1 eV per atom above the lowest, with another gap and another ranking of the magnetic orders.", "The ground state's moments on neptunium are the spins alone, without the orbital moments that spin–orbit coupling brings. The real moments on neptunium, and their order, may be quite different, or they may vanish.", "r²SCAN puts the filled 5f levels of neptunium too high and the empty ones too low, so the real gap may be much wider than r²SCAN's, as it was by 1.5 to 2 eV in our tests of three dioxides.", "With spin–orbit coupling a gap in r²SCAN+rVV10 is usually too narrow, so it needn't be nearer the real one than the gap without.", "r²SCAN+rVV10 can choose the wrong magnetic order, or give one to a crystal that really has none."], "caution": "Some of these results are doubtful; see the notes after them.", "values": {"electron_mass_mₑ": 9.2, "electron_masses_by_direction_mₑ": {"in the ab plane": 6.6, "along c": 39}, "electron_density_of_states_mass_mₑ": 9.6, "effective_density_of_conduction_states_at_300_K_per_cm3": 7.5e+20, "distance_to_the_next_conduction_band_of_its_spin_eV": 0.0, "hole_mass_mₑ": 8.9, "hole_masses_by_direction_mₑ": {"in the ab plane": 6.1, "along c": "over 50"}, "hole_density_of_states_mass_mₑ": 9.0, "effective_density_of_valence_states_at_300_K_per_cm3": 6.8e+20, "distance_to_the_next_valence_band_of_its_spin_eV": 0.09}, "structure": {"cell": {"a": 6.668, "c": 18.672}, "sites": [["Li", "3a", 0, 0, 0], ["Np", "3b", 0, 0, 0.5], ["Br", "18f", 0.0076, 0.3389, 0.2505]], "relaxed_in": "r²SCAN+rVV10", "starting_structure": "a calculated one from the Open Quantum Materials Database"}, "ground_state": {"method": "r²SCAN+rVV10", "program": "dft", "energy_above_hull_meV_per_atom": 53, "magnetic_order": "antiferromagnetic"}, "notes_on_the_results": {"notes": ["Holes: 6.13 mₑ in the ab plane and 98 along c, with a harmonic mean of 8.91. Their density-of-states mass, with all bands and valleys, is 9.01 mₑ. At the edge's own wavevector, the next band of its spin lies 0.31 eV lower. Among the states within 0.1 eV of the edge, that vertical distance falls to about 0.09 eV.", "The gap of these bands, 0.87 eV, is well under HSE06's, 1.90, so their edges may be other states than the real ones, or have other shapes.", "The magnetic cell is twice as large as the crystal's primitive cell. That folds the bands, so the next band can be the same one, brought from another wavevector."], "on_the_method": {"known_error": "We have no test on magnets or on bands as narrow as its electrons' and holes', whose masses depend strongly on the functional, and whose real carriers often hop as small polarons."}}, "run_times": {"this_property": ["r²SCAN+rVV10 single point with band energies, 7 runs (16 atoms, 90 k-points, spin-polarised): from 65 s (bands at 292 k-points) to 3.3 min (bands at 320 k-points) on 16 vCPUs, summing to 15 min.", "BoltzTraP2, band interpolation and Boltzmann transport (16 atoms, 20 bands, 316 irreducible k-points): 7 s on 4 vCPUs (AMD EPYC).", "Together these used 4.1 vCPU-hours."]}}